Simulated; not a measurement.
{"formula": "LaRhSbO6", "space_group": "P312", "property": "band gap", "method": {"name": "HSE06, without phonons or spin–orbit coupling", "program": "dft", "known_error": "In our one test on a magnet of a 4d or 5d metal HSE06's gap was about 2 eV wider than the measured one, and in 44 magnetic insulators of 3d metals it missed by 0.7 eV on average."}, "notes": ["The least direct gap is taken within one spin.", "Spin–orbit coupling, which is left out, may change this gap.", "An atomic sphere holds only a third to three quarters of a 4d or 5d ion's spin.", "The remaining notes are on the crystal's structure and ground state.", "The magnetic orders were compared without spin–orbit coupling, which is strong on Rh, and can change which is lowest.", "r²SCAN can choose the wrong magnetic order, or give one to a crystal that really has none."], "caution": "Some of these results are doubtful; see the notes after them.", "structure": {"cell": {"a": 5.247, "c": 5.215}, "sites": [["La", "1a", 0, 0, 0], ["Rh", "1d", "1/3", "2/3", 0.5], ["Sb", "1f", "2/3", "1/3", 0.5], ["O", "6l", -0.0002, 0.3676, 0.2896]], "relaxed_in": "r²SCAN", "starting_structure": "a calculated one, made by putting other elements into a structure from the Materials Project or the Crystallography Open Database and relaxing it with the learned potential PET-OMat"}, "values": {"band_gap_eV": 1.71, "gap_type": "indirect", "valence_top_at": "M", "conduction_bottom_at": "Γ", "least_direct_gap_eV": 1.79, "least_direct_gap_at": "M", "band_gap_with_spin_orbit_eV": null, "sizes_of_the_largest_moments_within_atomic_spheres_μB": {"Rh": 0.56, "O": 0.12}}, "ground_state": {"method": "r²SCAN", "program": "dft", "energy_above_hull_meV_per_atom": 41, "band_gap_eV": 0.26, "band_gap_with_spin_orbit_eV": 0.25, "magnetic_order": "ferromagnetic", "kind_of_order_is_decided_in_this_method": false}, "notes_on_the_results": {"notes": ["Both edges belong to the minority spin.", "HSE06 can hold up moments and open a false gap in a compound of a 4d or 5d metal that is really a metal, as many ruthenates and molybdates are.", "HSE06 with spin–orbit coupling isn't set up here for magnets. The change that the coupling makes in r²SCAN would leave a gap of 1.70 eV, but what it does to this partly filled shell there needn't hold in HSE06.", "The remaining notes are on the crystal's structure and ground state.", "The magnetic order is undecided, since the lowest states are too close to rank with confidence.", "A distortion to a lower symmetry strains the crystal by up to 1.2% and shifts atoms by up to 0.05 Å, which is averaged out in the structure that is given."]}, "run_times": {"this_property": ["HSE06 single point (9 atoms, 4×4×4 k-mesh, spin-polarised): 43 s on 16 vCPUs (AMD EPYC).", "HSE06 single point with band energies (9 atoms, 4×4×4 k-mesh, bands at 5 k-points, spin-polarised): 43 s on 16 vCPUs (AMD EPYC).", "Together these used 23 vCPU-minutes."]}}